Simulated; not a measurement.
{"step": "Ru(acac)2(CO)2* → Ru(acac)2(CO)* + CO*", "covered_by": "H*, 12 in the cell, or 7.5 a nm²", "abbreviations": {"acac": "acetylacetonate, C5H7O2"}, "face": "Ru(0001)", "about": "Part of a network of reactions for the thermal atomic layer deposition of Ru on itself. The slab was cut from the crystal at rev-vdW-DF2's lattice (a = 2.711, c = 4.276 Å), and is 6.4 Å thick, with its lowest 50% of atoms held. In rev-vdW-DF2's tests of this slab with Cl, CO and an adatom, a finer k-mesh than the energies' moved an energy of adsorption by up to 0.01 eV (0.5%), a wider cell (where the site was the same) by 0.01 eV (0.6%), and more held layers by 0.07 eV (3.3%), where the percentages are of those energies' mean size.", "method": "Plane-wave PAW DFT in our DFT code. rev-vdW-DF2 made the structures and vibrations, from starts that learned potentials proposed, and r²SCAN+rVV10, optB88-vdW and RPBE are single points on those structures. optB88-vdW is close kin to rev-vdW-DF2, so their agreement shows little. RPBE has no dispersion, so it binds large fragments too weakly, to the slab and to each other. A star marks what is adsorbed. Energies are electronic, with no zero-point energy unless they say so. PET-MAD ran with D3 dispersion. The slab is Ru100, with its lowest 50 atoms held, in a cell of 1.59 nm² by 27.5 Å, with a dipole correction. Its k-mesh is 2×2 shifted for structures and 3×3 shifted for energies, which are extrapolated from a Gaussian smearing of 0.2 eV. Each energy had a search for lower electronic states. rev-vdW-DF2's also tested for a magnet, and the other methods have spin only where it found one. In a bond or a structure the slab's atoms are marked (s) and the layer's (l), and z is from the slab's highest atom under the layer alone. Atoms count as bonded within 1.22 times the sum of their covalent radii plus 0.1 Å, and hollows of different stacking aren't told apart. Wavenumbers are with the slab held still, so by the reduced mass the stretch of a bond to one of its atoms is too low, by up to about half where that atom is much the lighter. The layer is held still too, so the stretch of a heavy atom's bond to one of its light atoms can be several times too low. The layer's copies are spectators, and whatever the equation names is added to them. Every structure has that same count, which stay whole on the slab but are arranged anew, and its energy is taken against the layer alone, as its own search arranged it, which needn't be the lowest way. What is added can squeeze the spectators into the rest of a small cell, which can cost more than on a wide face at this coverage. Only a metal atom that is added, bare or in a complex, may bond to spectators, and not if one of its ligands is their like. Any other bond to one counts as another species, and so as another step. Whether such a layer would form, or last at a process's temperature, isn't tested here. Each reactant and product is at its lowest found, in a cell of its own with the whole layer. But Ru(acac)2(CO)2* was sought by landing the free molecule, so a lower form may lie behind a barrier. A path may pass through such a form, and the values still count from the given one.", "the_layer_alone_in_rev-vdW-DF2": {"copies_by_their_bonds": {"H to 3 Ru": 12}}, "search": "The learned potential PET-MAD began 18 scans and 40 guesses with the bonds half made, tried tops in 80 further arrangements of the spectators, and refined the lowest. DFT tried 3 of its lowest paths, and a lower one may exist. Moves between sites, of the spectators too, are taken to be faster than the step.", "known_errors": ["Against 15 barriers of small molecules on Ru, Rh, Ir and NiAl, derived from measurements (three are those of functionals that match molecular beams, one of them RPBE), the mean absolute error was 0.41 eV (46% of the mean size) in rev-vdW-DF2, 0.50 (55%) in r²SCAN+rVV10, 0.35 (39%) in optB88-vdW and 0.16 (18%) in RPBE. On average rev-vdW-DF2 put the 7 from the gas 0.56 eV (77%) too low, the 5 splittings on the surface 0.29 eV (31%) too low and the 3 recombinations 0.28 eV (22%) too high. In rev-vdW-DF2, 29 differences between them of over 0.2 eV (0.87 on average) were 58% off, and 86% had the right sign. So rev-vdW-DF2 missed our pass mark (0.2 eV and 25%, with differences under 50% off and 85% right in sign). RPBE met it. Trends between faces are barely tested. No measured case had a halogen, a precursor or a large ligand, or was on Mo or a silicide.", "In all 26 whole reactions that were checked against tabulated enthalpies (of metal halides, carbonyls and RuO₄), all four methods put the way from the gaseous precursor to the film too far uphill, by a mean 1.6 to 1.9 eV a molecule (47% to 57% of the mean size). Their spread doesn't show this error, and how it's shared among the steps is unknown.", "That check is of clean faces. Among spectators only two values were checked, water's binding among O on Ru and CO's barrier to burning among O on Rh (with 0.44 of a layer, against the measured 0.5), and the mean absolute error was 0.18 eV (20% of the mean size) in rev-vdW-DF2, 0.33 (37%) in r²SCAN+rVV10, 0.18 (21%) in optB88-vdW and 0.27 (30%) in RPBE. These are too few for a pass.", "A lower arrangement may exist. A fragment that is no step's reactant has seldom had such a start.", "Of 161 random states and tops on covered faces, a search twice as long from another seed found one lower by over 0.1 eV for 29 (18%), by 1.12 eV at most, and only a higher one for 25. It found one for 1 of the 2 that had none.", "In 14 random cases with no spin in the narrower cells, VASP's r²SCAN+rVV10 gave the saddles' heights over their two ends within 0.008 eV of this program's on average (1.0% of their mean size), and 0.04 eV at worst."], "outcome": "The top is a saddle that was converged on DFT's forces, with a negative curvature along its mode. DFT relaxations from its two sides gave the structures before and after it. Those could stop at 0.05 eV/Å, so either may be a shelf and no true minimum.", "top_above_the_reactants_eV": {"covered": {"rev-vdW-DF2": 0.19, "r²SCAN+rVV10": 0.18, "optB88-vdW": 0.18, "RPBE": 0.28, "range": "0.10 eV, 48% of their mean size (0.01 eV without RPBE)"}, "clean": {"rev-vdW-DF2": 0.1, "r²SCAN+rVV10": 0.24, "optB88-vdW": 0.02, "RPBE": 0.04}}, "top_above_the_free_molecule_eV": {"covered": {"rev-vdW-DF2": -2.39, "r²SCAN+rVV10": -3.06, "optB88-vdW": -2.38, "RPBE": 1.05, "range": "4.11 eV, 185% of their mean size (0.68 eV without RPBE)", "signs": "differ, but only by RPBE's"}, "clean": {"rev-vdW-DF2": -2.78, "r²SCAN+rVV10": -3.46, "optB88-vdW": -2.74, "RPBE": 0.56}}, "rise_of_the_top_from_the_clean_face_eV": {"rev-vdW-DF2": 0.39, "r²SCAN+rVV10": 0.4, "optB88-vdW": 0.36, "RPBE": 0.49, "range": "0.13 eV, 32% of their mean size (0.04 eV without RPBE)", "signs": "agree"}, "rates": {"about": "By transition-state theory, at kT/h over the highest in free energy of the top and the two sides, with no tunnelling, diffusion or count of equivalent paths. Where two fragments meet, a constant is per site, and is to be multiplied by both coverages. The adsorbate's atoms vibrate harmonically on a rigid slab, with imaginary modes and those under 50 cm⁻¹ raised to that, which understates the entropy of what is loosely bound. They leave out the layer's own vibrations and the entropy of its arrangements. The products apart have no energy here, so no rise to them is counted.", "°C": [200, 300, 400], "forward": {"rev-vdW-DF2_zero_point_change_to_the_top_eV": -0.02, "rev-vdW-DF2_prefactor_over_the_top_at_300_°C_per_s": "7.0e+12", "log10_rate_constant_per_s": {"rev-vdW-DF2": [10.9, 11.3, 11.6], "r²SCAN+rVV10": [11.1, 11.5, 11.7], "optB88-vdW": [11.1, 11.4, 11.7], "RPBE": [10.0, 10.5, 10.9], "range": [1.1, 1.0, 0.8], "range_without_RPBE": [0.2, 0.2, 0.1]}}, "from_the_gas": {"about": "Of an ideal gas that is trapped at every collision, and then either leaves or takes this step, on 15 sites a nm². It assumes a free way to where the path begins, which may be a ready hole in the layer, so the real chance may be orders of magnitude lower.", "collisions_per_site_and_s_at_10_Pa": [4300.0, 3900.0, 3600.0], "log10_chance_per_collision_if_the_way_in_is_free": {"rev-vdW-DF2": [0.0, 0.0, 0.0], "r²SCAN+rVV10": [0.0, 0.0, 0.0], "optB88-vdW": [0.0, 0.0, 0.0], "RPBE": [-19.8, -17.8, -16.4], "range": [19.8, 17.8, 16.4], "range_without_RPBE": [0.0, 0.0, 0.0]}}}, "in_rev-vdW-DF2": {"apart": {"Ru(acac)2(CO)2*": "Ru to 1 Ru; C to 1 Ru (×4); O to 1 Ru (×3)"}, "along_the_path": {"before": {"eV_against_the_top_on_the_structures_mesh": -0.16, "parting_Ru1–C32_Å": 2.1, "bonded": "Ru to 1 Ru; C to 1 Ru (×3); O to 1 Ru (×3); C to 2 Ru"}, "top": {"eV_against_the_top_on_the_structures_mesh": 0.0, "parting_Ru1–C32_Å": 2.54, "bonded": "Ru to 2 Ru; C to 1 Ru (×3); O to 1 Ru (×2); C to 2 Ru"}, "after": {"eV_against_the_top_on_the_structures_mesh": -1.12, "parting_Ru1–C32_Å": 4.1, "bonded": "Ru to 3 Ru; C to 1 Ru (×4); O to 1 Ru (×3)"}}, "at_the_top": {"bonds_to_the_slab_Å": {"Ru1–Ru(s)": [2.93, 3.09], "C6–Ru(s)": [2.29], "O7–Ru(s)": [2.11], "C8–Ru(s)": [2.25], "C10–Ru(s)": [2.22], "O15–Ru(s)": [2.06], "C32–Ru(s)": [1.9, 2.42]}, "own_bonds_Å": {"C2–C6": 1.51, "Ru1–O7": 2.09, "C6–O7": 1.38, "C6–C8": 1.43, "C8–C10": 1.47, "C10–C11": 1.52, "Ru1–O15": 2.13, "C10–O15": 1.41, "C16–C20": 1.51, "Ru1–O21": 2.05, "C20–O21": 1.29, "C20–C22": 1.4, "C22–C24": 1.41, "C24–C25": 1.5, "Ru1–O29": 2.04, "C24–O29": 1.28, "Ru1–C30": 1.84, "C30–O31": 1.16, "Ru1–C32": 2.54, "C32–O33": 1.19}, "bader_charge_e": -1.04, "bader_charges_e": {"Ru1": 1.18, "C2": 0.02, "C6": 0.46, "O7": -1.02, "C8": -0.11, "C10": 0.4, "C11": 0.03, "O15": -1.02, "C16": 0.02, "C20": 0.72, "O21": -1.07, "C22": -0.05, "C24": 0.76, "C25": 0.02, "O29": -1.08, "C30": 0.93, "O31": -1.12, "C32": 0.68, "O33": -1.1}, "work_function_eV": {"the_layer_alone": 5.31, "with_it": 4.34}, "wavenumbers_cm-1": "102i 24 51 52 59 68 71 95 101 102 106 110 135 147 172 195 200 219 234 239 246 248 254 270 273 277 298 299 364 380 383 405 424 437 442 467 500 509 534 540 549 564 591 611 649 655 675 773 795 821 858 924 928 937 984 989 1001 1002 1012 1016 1017 1046 1139 1182 1188 1252 1255 1341 1344 1348 1349 1368 1390 1403 1411 1417 1421 1425 1427 1430 1447 1508 1538 1725 1951 2784 2924 2940 2941 2954 3006 3007 3009 3018 3028 3038 3052 3052 3110", "to_the_nearest_spectators_Å": ["H12–H(l) 2.52", "C11–H(l) 2.61", "H9–H(l) 2.73"], "structure_Å": "Ru1 0.00 0.00 2.68; C2 2.20 -3.52 2.78; H3 2.30 -3.15 3.82; H4 2.03 -4.61 2.79; H5 3.18 -3.31 2.29; C6 1.07 -2.77 2.12; O7 1.38 -1.43 2.03; C8 -0.24 -3.32 2.15; H9 -0.28 -4.33 2.56; C10 -1.56 -2.67 2.07; C11 -2.56 -3.08 3.14; H12 -3.54 -2.62 2.95; H13 -2.20 -2.74 4.13; H14 -2.68 -4.17 3.17; O15 -1.51 -1.28 1.89; C16 -0.66 -1.80 6.54; H17 0.32 -1.55 6.97; H18 -0.63 -2.85 6.24; H19 -1.43 -1.66 7.31; C20 -0.90 -0.93 5.34; O21 -0.11 -1.17 4.35; C22 -1.94 0.01 5.35; H23 -2.57 0.04 6.25; C24 -2.30 0.89 4.31; C25 -3.58 1.68 4.40; H26 -3.40 2.70 4.02; H27 -4.33 1.22 3.74; H28 -3.97 1.72 5.42; O29 -1.64 1.08 3.23; C30 1.34 0.97 3.48; O31 2.20 1.51 4.05; C32 0.05 2.33 1.68; O33 -0.21 3.20 2.45; Ru(s) -0.98 -1.00 -0.08; Ru(s) 0.42 1.34 0.10; Ru(s) 0.47 -3.41 0.01; Ru(s) 1.78 -1.04 -0.01; Ru(s) -2.21 -3.33 0.05; Ru(s) -0.96 3.72 -0.03; H(l) -4.97 -1.79 1.05; H(l) -3.61 -4.15 1.00; H(l) 0.48 -6.48 1.05"}}, "notes": ["In RPBE the reactant lies above the free molecule at this structure, so barriers and rates from that state mean little there."], "doubts": ["The barrier to getting through the layer from the gas has no estimate here, and may be what limits this step."], "run_times": ["a search for a fragment's layers with the learned potential PET-MAD (138 atoms): 2,236 s on 16 vCPUs (AMD EPYC).", "anneals by molecular dynamics, and relaxations with a learned potential, and not DFT (112 atoms): 96 s on one shared H100.", "relaxations with a learned potential, and not DFT (112 atoms): 1 s on one shared H100.", "rev-vdW-DF2 relaxation of a slab in our DFT code, 4 runs (112 atoms): 59 to 76 s each on 16 vCPUs (AMD EPYC).", "rev-vdW-DF2 single point on a slab in our DFT code, with a search for lower electronic states, 4 runs (112 to 145 atoms): 43 to 1,531 s each on 16 vCPUs (AMD EPYC).", "a search for a fragment's poses with the learned potential PET-MAD (133 atoms): 1,183 s on 16 vCPUs (AMD EPYC).", "a search for a step's saddles with the learned potential PET-MAD, 2 runs (133 to 145 atoms): 1,164 to 2,297 s each on 16 vCPUs (AMD EPYC).", "a search for a fragment's poses among spectators with the learned potential PET-MAD (145 atoms): 2,392 s on 16 vCPUs (Intel Xeon).", "rev-vdW-DF2 search for a saddle and its ends in our DFT code, with the learned potential PET-MAD choosing the steps (145 atoms): 2,861 s on 16 vCPUs (AMD EPYC).", "r²SCAN+rVV10 single point on a slab in our DFT code, with a search for lower electronic states, 2 runs (112 to 145 atoms): 320 to 1,181 s each on 16 vCPUs (AMD EPYC, Intel Xeon).", "optB88-vdW single point on a slab in our DFT code, with a search for lower electronic states, 2 runs (112 to 145 atoms): 93 to 308 s each on 16 vCPUs (AMD EPYC, Intel Xeon).", "RPBE single point on a slab in our DFT code, with a search for lower electronic states, 2 runs (112 to 145 atoms): 63 to 276 s each on 16 vCPUs (AMD EPYC, Intel Xeon).", "rev-vdW-DF2 force constants of an adsorbate by finite differences in our DFT code, 6 runs (145 atoms): 1,328 to 4,125 s each on 16 vCPUs (AMD EPYC, Intel Xeon)."]}